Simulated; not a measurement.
{"formula": "Li6MnBr8", "space_group": "Fm-3m", "property": "magnetic ground state among collinear orders", "method": {"name": "r²SCAN+U (U = 1.7 eV on Mn)", "program": "dft", "known_error": "On oxides and halides with a U in our tests, it told rightly whether a magnet has a net moment or is an antiferromagnet in 158 of 184, missed measured ordered moments by 0.3 μB on average, and gave an order to 10 of 11 that really have none. Its competing phases and elements may have used any of our builds. Put on one zero, their energies agreed within 0.13 meV per atom in nine of ten, but about one magnetic run in fifty ended in another state."}, "notes": ["The moments are spins alone, and a site's is that within a sphere whose radius is about 0.4 of its atom's shortest bond.", "In our tests on five chlorides and bromides, the gap in r²SCAN with a U was up to 1.5 eV too narrow."], "caution": "Some of these results are doubtful; see the notes after them.", "structure": {"cell": {"a": 10.996}, "sites": [["Li", "24d", 0, 0.25, 0.25], ["Mn", "4a", 0, 0, 0], ["Br", "8c", 0.25, 0.25, 0.25], ["Br", "24e", 0.2451, 0, 0]], "relaxed_in": "r²SCAN+U (U = 1.7 eV on Mn)", "starting_structure": "a calculated one, made by putting other elements into a structure from the Materials Project or the Crystallography Open Database and relaxing it with the learned potential PET-OMat"}, "values": {"magnetic_order": "antiferromagnetic", "kind_of_order_is_decided_in_this_method": true, "net_moment_μB_per_formula_unit": 0.0, "site_moments_μB": {"Mn": [4.56, -4.56]}, "list_of_orders": [{"order": "the ground state's order (spins opposed in 2/3 of the Mn–Mn pairs at 7.78 Å)", "energy_meV_per_magnetic_atom": -1.2}, {"order": "spins opposed in half of the Mn–Mn pairs at 7.78 Å", "energy_meV_per_magnetic_atom": -0.9}, {"order": "parallel spins", "energy_meV_per_magnetic_atom": 0}]}, "ground_state": {"method": "r²SCAN+U", "program": "dft", "energy_above_hull_meV_per_atom": 5}, "notes_on_the_results": {"notes": ["By their coarse meshes of k-points, the list's energies can be several meV off.", "Spins are opposed in 2/3 of the Mn–Mn pairs at 7.78 Å and in none at 11.00 Å. The spins form alternating (100) layers, 5.5 Å apart. With its spins parallel, the net moment is 5.00 μB per formula unit, which counts the spin outside the spheres too. The spins lie 7.8 Å or more apart and hardly couple, so they would be paramagnetic at all but the lowest temperatures.", "This is the lowest state found from three collinear starts. The list's distances and energies, per Mn, are from rougher runs with fewer k-points, on the structure relaxed from parallel spins. With the full k-points, and relaxed only where that promised a gain, this state lies 1.1 meV per Mn below parallel spins. Relaxing this order promised next to no gain, so its structure is the one to which the parallel start relaxed."]}}